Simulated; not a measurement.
{"formula": "Al2AsP", "space_group": "P-4m2", "property": "point defect", "of": {"defect": "O on P's site"}, "method": {"name": "r²SCAN supercell at one k-point, searched from several starting structures in PBEsol, corrected for its size, and set against HSE06's band edges", "program": "VASP 6.6.1, with our DFT code for the band edges and the permittivity, and pydefect 0.10.1 for the correction"}, "notes": ["Charges from +1 to −1 were calculated, in a supercell of 48 atoms whose images lie 10.4 Å apart. There, at one mean-value k-point, away from Γ, VASP relaxed twelve defect structures with PBEsol, and then, with r²SCAN, the best at each charge that the defect held. A relaxation stops, often at its first step in the second functional, once it is predicted to gain under 4 meV more in the first or 8 meV in the second, and that gain is counted. One that runs out of steps may have up to 50 meV left. The size correction (after Kumagai and Oba) uses a static permittivity of 9.8 to 9.9 by axis.", "O₂ is taken as no richer than at 1000 K and 1 bar, and all else is at 0 K.", "Only the nearest neighbours are listed, so longer bonds may be left out.", "The remaining notes are on the crystal's structure and ground state.", "The gap in r²SCAN is typically 20 to 30% too narrow, by our tests."], "caution": "Some of these results are doubtful; see the notes after them.", "structure": {"cell": {"a": 3.943, "c": 5.578}, "sites": [["Al", "2g", 0, 0.5, 0.2581], ["As", "1a", 0, 0, 0], ["P", "1c", 0.5, 0.5, 0.5]], "relaxed_in": "r²SCAN", "starting_structure": "a calculated one, made by putting other elements into a structure from the Materials Project or the Crystallography Open Database and relaxing it with the learned potential PET-OMat"}, "values": {"host_band_gap_eV": 1.92, "stable_charges": null, "transition_levels": [{"charges": "+1/0", "above_valence_band_eV": null, "below_conduction_band_eV": null}, {"charges": "0/-1", "above_valence_band_eV": null, "below_conduction_band_eV": null}], "formation_energy_with_fermi_level_at_valence_band_top_eV": {"+1": 1.33, "0": null, "-1": 4.55}, "formation_energy_with_fermi_level_in_mid_gap_eV": null, "growth_for_these_energies": {"favours_the_defect": "most", "chemical_potentials_from_elements_at_0_K_eV": {"O": -5.51, "P": -1.49}, "in_equilibrium_with": ["the phases into which the crystal would decompose, in its place", "elemental Al", "solid AlP from the Materials Project", "solid Al₂O₃ from the Materials Project"]}, "unpaired_electrons": {"+1": 0, "0": 1, "-1": 0}}, "ground_state": {"method": "r²SCAN", "program": "our DFT code", "energy_above_hull_meV_per_atom": 7, "magnetic_order": "none"}, "notes_on_the_results": {"notes": ["Aligned by the mean electrostatic potential, HSE06's valence-band top lies 0.28 eV below r²SCAN's, and its conduction-band bottom 0.05 eV above r²SCAN's, whose gap is 1.59 eV with the supercell's settings. Unless it is said below, a deep level stays put while those edges move, so its depth changes by that edge's shift.", "The charges' crossing (+1/−1) lies 1.61 eV above the valence-band top.", "At a charge of +1, it has 3 Al at 1.93 Å, where P had 4 Al at 2.39 Å (of which 1 Al is now 3.57 Å away), and lies 0.5 Å off the site. At a charge of −1, it has 3 Al at 1.84 to 1.98 Å, where P had 4 Al at 2.39 Å (of which 1 Al is now 3.11 Å away), and lies 0.8 Å off the site, and one Al atom has moved 0.8 Å towards the defect's site. At a charge of 0 the defect has the localised electron. 28% of its orbital is on one Al, with 12% on one O, 16% in all on two As and 7% on one P nearby. The Al's bond to P, of 2.32 Å, lengthens by 0.04 Å, and its 2 bonds to As, of 2.39 Å, lengthen by 0.06 Å. The Al moves 0.50 Å relative to those neighbours.", "These energies put the crystal 7 meV per atom above its competing phases of other formulas, which is within the functional's error, so it is taken as level with them, which narrows the chemical potentials' range or fixes them.", "The following capture's numbers are only for information, and aren't settled, since the energy of one of its two charges isn't. At a charge of 0 the defect can capture a hole from the valence-band top, which frees 1.46 eV. The atoms then move, by 2.9 amu^½ Å in mass-weighted distance, and give 0.56 eV to phonons, so the emission peaks at 0.90 eV. Of that relaxation, 0.07 eV is the correction for the cell's size, mostly for the ions' polarisation beyond it. The motion and its forces are only those within the cell. By the forces that set off that motion, the phonons' mean energy is 34 meV, and so the Huang–Rhys factor is 16. That makes the band 0.33 eV wide at half its height in the cold, and 0.43 eV at 300 K. The two states' parabolas cross 0.36 eV up, which is the classical barrier to capture without light. Any error in HSE06's gap passes into these energies.", "At a charge of 0 the electron is loosely trapped. In our tests such ones came out up to 1.1 eV deeper than in HSE06, so that charge's energy and levels aren't settled. That charge may be the lowest in mid-gap, so the energy there isn't settled.", "These numbers aren't settled, and are only for information. The charges that came out stable are +1, 0 and −1. With the Fermi level at the valence-band top, the formation energy came out at 2.80 eV at a charge of 0. A localised carrier's energy is from an orbital of the distorted cell without it, and moves with its band edge from r²SCAN to HSE06. Counted from the valence-band top, the runs put the level (+1/0) at 1.46 eV and the level (0/−1) at 1.76 eV. In mid-gap the formation energy came out at 2.29 eV.", "Another form of this crystal is 3 meV per atom lower, so this one may be unstable to a distortion that this supercell can't hold."], "on_the_method": {"known_error": "Twenty donors' levels were 0.15 eV from measured ones on average, but the seven deeper than 0.1 eV were 0.4 off and the worst 1.4; formation energies were 0.5 eV off for Schottky and Frenkel pairs, nearly all in halides, and a like calculation of neutral oxygen vacancies was 0.8 eV off."}}, "run_times": {"this_property": ["Our DFT code, r²SCAN single point (4 atoms, 96 k-points): 5 s on 4 vCPUs (AMD EPYC).", "Our DFT code, HSE06 single point (4 atoms, 108 k-points): 10 s on 16 vCPUs (AMD EPYC).", "Our DFT code, r²SCAN single point with band energies (4 atoms, 216 k-points, bands at 4 k-points): 6 s on 4 vCPUs (AMD EPYC).", "Our DFT code, r²SCAN DFPT Γ-point phonons, permittivity and Born charges with their ground state (4 atoms, 245 k-points, 700-point k-mesh for the density and further k-points of its own for the field's response): 57 s on 4 vCPUs (AMD EPYC).", "pydefect, finite-size charge corrections, 13 runs: 2 to 4 s each on 4 vCPUs (AMD EPYC), summing to 29 s.", "Its runs, timed or not, include those on the perfect crystal, and any on an element, but not those behind its hull of competing phases."]}}